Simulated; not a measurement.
{"formula": "Ba7Mn(BO3)6", "space_group": "R-3", "property": "magnetic ordering temperature, exchange couplings and magnons", "method": {"name": "r²SCAN+U (U = 1.7 eV on Mn) fit to collinear orders' energies, with a classical Monte Carlo", "program": "The DFT code and UppASD 6.0.2", "known_error": "On oxides and fluorides with a U it was mostly too low, and came within a quarter of the measured ordering temperature for 7 of 9 in our first test but only 1 of 11 in a second, where it gave 0.1 to 2 times the measured one, and it was far too high for a ferromagnetic iodide."}, "notes": ["These values belong to the calculated collinear order, which may well not be the real one, and another order would have others.", "The couplings are from the energies of collinear orders, with the relaxed crystal held. 6 runs were made, in cells of up to 64 atoms. The k-meshes have 12 to 27 points.", "The remaining notes are on the crystal's structure and ground state.", "In our tests on oxides, the gap in r²SCAN with a U missed measured ones by 0.5 eV on average, and was about as often too wide as too narrow.", "r²SCAN+U can choose the wrong magnetic order, or give one to a crystal that really has none."], "caution": "Some of these results are doubtful; see the notes after them.", "values": {"curie_temperature_K": null}, "structure": {"cell": {"a": 13.011, "c": 9.526}, "sites": [["Ba", "3a", 0, 0, 0], ["Ba", "18f", 0.0382, 0.4705, 0.2987], ["Mn", "3b", 0, 0, 0.5], ["B", "18f", 0.0584, 0.1866, 0.2556], ["O", "18f", 0.0106, 0.254, 0.2118], ["O", "18f", 0.0303, 0.1395, 0.3934], ["O", "18f", 0.034, 0.8637, 0.1759]], "relaxed_in": "r²SCAN+U (U = 1.7 eV on Mn)", "starting_structure": "a guess, made by putting other elements into another crystal's structure, and relaxing or resizing it with learned potentials"}, "ground_state": {"method": "r²SCAN+U", "program": "dft", "energy_above_hull_meV_per_atom": 3, "magnetic_order": "ferromagnetic", "kind_of_order_is_decided_in_this_method": false}, "notes_on_the_results": {"notes": ["The fit is too poor for any of the figures below to be given as a value. Such a misfit comes from couplings of more than two spins, from orbitals that are filled differently in different orders, or from longer couplings than could be fitted.", "They are fitted to E = −Σ J e·e over pairs of unit vectors, so a positive J favours parallel spins. There is 1 coupling, out to 8.2 Å, which takes in those of longer bonds. The fit misses the energies by 0.06 meV per spin, where those energies span 0.10 meV per spin. The spins are Mn 3.0 μB, by the orders' net moments.", "No coupling reaches 0.01 meV, so its spins are as good as free, and there are no values.", "The remaining notes are on the crystal's structure and ground state.", "The magnetic order is undecided, since the lowest states are too close to rank with confidence. The spins lie 8.2 Å or more apart and hardly couple, so they would be paramagnetic at all but the lowest temperatures."]}, "run_times": {"this_property": ["r²SCAN+U single point, 6 runs (64 atoms, spin-polarised): from 19 s (3×3×3 k-mesh) to 37 s (12 k-points) on 16 vCPUs (AMD EPYC), summing to 2.6 min."]}}